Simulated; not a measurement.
{"formula": "CsTl2UCl6", "space_group": "R3", "property": "relaxed structure and formation energy", "method": {"name": "r²SCAN+U (U = 1 eV on uranium)", "program": "dft", "known_error": "On oxides and halides of Ce and uranium in our tests, it missed measured formation enthalpies by 0.04 eV per atom on average."}, "notes": ["A learned potential took the relaxation's first steps, and DFT finished it. No distortion of lower symmetry was looked for, except any that an order of spins or orbitals brings, so the crystal may be unstable against one.", "The values with spin–orbit coupling rest on a further run, with no atom moved and the spins started along c. All the others leave it out.", "The hull is built from a list of measured and predicted phases of these elements, in the same method. Most of those were relaxed by a learned potential and then loosely by DFT, which in a few left the potential's cell as it was.", "The energies of the metals with a U, and of O₂, F₂ and Cl₂, each have a shift that is fitted to measured formation enthalpies.", "A label such as Tl1 counts that element's sites, in the structure's order.", "The formation energy is relative to bcc Cs, hcp Tl, uranium's fitted energy and Cl₂'s fitted energy.", "Our list of phases has no other structure of this formula, so none was compared.", "The moments on uranium are the spins alone, without the orbital moment, which opposes the spin and is usually as large or larger. The real moments on uranium, and their order, may be quite different, or they may vanish.", "Uranium has no stable isotope, so this crystal is radioactive.", "The formation energy isn't corrected for spin–orbit coupling.", "In our tests on UO₂, CeO₂ and CeF₃, the gap in r²SCAN+U was about 1 to 3 eV too narrow (against the measured gaps in Chen and Kaltsoyannis, J. Phys. Chem. C 126, 11426, 2022; Lukens et al., Chemical Science, 2023; and Itoh et al., Journal of Luminescence, 2009).", "With spin–orbit coupling a gap in r²SCAN+U is usually too narrow, so it needn't be nearer the real one than the gap without.", "r²SCAN+U can choose the wrong magnetic order, or give one to a crystal that really has none."], "caution": "Some of these results are doubtful; see the notes after them.", "values": {"formation_energy_eV_per_atom": -1.829, "energy_above_hull_meV_per_atom": 43, "band_gap_eV": 2.31, "gap_is_direct": false, "least_direct_gap_eV": 2.32, "density_g_per_cm3": 4.31, "volume_Å3_per_atom": 38.2, "magnetic_order": "ferromagnetic", "kind_of_order_is_decided_in_this_method": false, "net_moment_μB_per_formula_unit": 3.0, "band_gap_with_spin_orbit_eV": 1.6, "dimensions_of_bonding": 3, "is_polar": true, "nearest_neighbours_Å": {"U–Cl": 2.77, "Tl–Cl": 3.14, "Cs–Cl": 3.4}, "neighbours": {"Cs": "6 Cl (3 at 3.40 and 3 at 3.54 Å) [CsCl₆ octahedron, angles 81 to 107°]", "Tl1": "6 Cl (3 at 3.14 and 3 at 3.29 Å)", "Tl2": "6 Cl (3 at 3.21 and 3 at 3.25 Å) [TlCl₆ octahedron, angles 70 to 108°]", "U": "6 Cl (3 at 2.77 and 3 at 2.79 Å) [UCl₆ octahedron, angles 82 to 97°]", "Cl1": "1 U at 2.77 Å, 2 Tl at 3.25 and 3.29 Å and 1 Cs at 3.54 Å", "Cl2": "1 U at 2.79 Å, 2 Tl at 3.14 and 3.21 Å and 1 Cs at 3.40 Å"}, "lowest_mixture_of_other_formulas": [{"formula": "Tl2UCl5", "space_group": "Pnma", "share_of_atoms": 0.533, "formation_energy_eV_per_atom": -1.771, "structure_is_from": "Alexandria"}, {"formula": "Cs3UCl6", "space_group": "C2/c", "share_of_atoms": 0.333, "formation_energy_eV_per_atom": -2.317, "structure_is_by_analogy": true}, {"formula": "TlCl", "space_group": "Cmcm", "share_of_atoms": 0.133, "formation_energy_eV_per_atom": -1.166, "structure_is_from": "the Materials Project"}], "energy_above_that_mixture_meV_per_atom": 43}, "structure": {"cell": {"a": 8.047, "c": 20.438}, "sites": [["Cs", "3a", 0, 0, 0], ["Tl", "3a", 0, 0, 0.2083], ["Tl", "3a", 0, 0, 0.7233], ["U", "3a", 0, 0, 0.5165], ["Cl", "9b", 0.0544, 0.3552, 0.114], ["Cl", "9b", 0.0844, 0.6944, 0.2719]], "relaxed_in": "r²SCAN+U (U = 1 eV on uranium)", "before_relaxation": {"source": "a calculated one from the Alexandria database", "space_group": "R3", "cell": {"a": 8.059, "c": 20.936}, "sites": [["Cs", "3a", 0, 0, 0], ["Tl", "3a", 0, 0, 0.2065], ["Tl", "3a", 0, 0, 0.719], ["U", "3a", 0, 0, 0.5144], ["Cl", "9b", 0.0554, 0.3595, 0.1131], ["Cl", "9b", 0.08, 0.6859, 0.2667]]}}, "notes_on_the_results": {"notes": ["Through its 6 Cl, Tl1 shares edges with 3 U, and corners with 6 Tl (Tl–Cl–Tl 117 to 139°). Through its 6 Cl, Tl2 shares a face with 1 U, and corners with 6 Tl (Tl–Cl–Tl 117 to 139°) and 3 U. Through its 6 Cl, U shares a face with 1 Tl, edges with 3 Tl, and corners with 3 Tl. That count leaves out Cs.", "The magnetic order is undecided, since the lowest states are too close to rank with confidence. The spins lie 8.0 Å or more apart and hardly couple, so they would be paramagnetic at all but the lowest temperatures.", "Occupations of the f shells' natural orbitals, out of 1 for each spin, with U = 1 eV on uranium: U, majority 0.99 × 3, 0.04 × 3, 0.00 and minority 0.03 × 3, 0.01 × 3, 0.00. These 5f orbitals are found without spin–orbit coupling, which would mix them, so the real states are combinations of them.", "The electrons with a U may settle in several states, and this is the lowest that a search found in this cell.", "The band gap is indirect, from Γ to the zone-boundary point k = (0, 0.5, 1). Both edges of the gap belong to the majority spin. The least direct gap within one spin lies at the zone-boundary point k = (0, 0.5, 1). Here k is in the reciprocal axes of the conventional cell."]}, "run_times": {"relaxation_and_ground_state": ["The learned potential PET-OMat, first guess at the structure, which DFT may not use (10 atoms): 9 s on 4 vCPUs (AMD EPYC).", "r²SCAN+U single point, 9 runs: from 13 s (10 atoms, 16 k-points, spin-polarised, light settings) to 3.4 min (10 atoms, 3×3×3 k-mesh, spin-polarised) on 4 vCPUs (Intel Xeon), summing to 6.8 min.", "r²SCAN+U single point (20 atoms, 16 k-points, spin-polarised, light settings): 24 s on 16 vCPUs (Intel Xeon).", "r²SCAN+U search for the lowest filling of the orbitals, 2 runs (10 atoms, 2×2×2 k-mesh, spin-polarised, light settings): 23 s to 6.3 min each on 4 vCPUs (Intel Xeon).", "r²SCAN+U relaxation, 4 runs (spin-polarised): from 83 s (10 atoms, 128 k-points, 2 steps) to 4.4 min (20 atoms, 64 k-points, 2 steps) on 16 vCPUs, summing to 10 min.", "r²SCAN+U single point with band energies, 3 runs (10 atoms, 128 k-points, spin-polarised): from 45 s (bands at 15 k-points) to 72 s (bands at 43 k-points) on 16 vCPUs (Intel Xeon), summing to 3.0 min.", "r²SCAN+U single point with band energies (10 atoms, 16 k-points, bands at 11 k-points, spin-polarised): 40 s on 4 vCPUs (Intel Xeon).", "r²SCAN+U+SOC single point with band energies, 2 runs (10 atoms, 16 k-points): 58 s (bands at 11 k-points) and 7.9 min (with a search for the band edges over many further k-points) on 16 vCPUs (Intel Xeon).", "Together these used 6.9 vCPU-hours."]}}